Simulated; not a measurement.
{"formula": "Nb12RhSn3", "space_group": "Pmmm", "property": "Bader charges", "method": {"name": "r²SCAN, with Bader's analysis of the density", "program": "our DFT code", "known_error": "In our tests on over 100 crystals, our DFT code's and VASP's mean charges of an element differed by 0.01 e in the median, and by about 0.3 e at most, in perchlorates, where our DFT code's match a calculation with all the electrons."}, "notes": ["Sites are numbered by element in the order of the structure's list, and are given only where an element's atoms differ by 0.05 e or more.", "A Bader charge is not an oxidation state: in a salt it's usually smaller, and in an alloy it also counts how the atoms share the space.", "Our own script averages the atoms' charges, and gives any maximum of the density on a bond between two like atoms of a non-metal or metalloid to those atoms.", "Electrons between the atoms, as in an electride, count as an atom's unless the density has a maximum there.", "The values leave out spin–orbit coupling."], "values": {"mean_charges_e": {"Nb": 0.39, "Rh": -1.64, "Sn": -0.99}, "charges_of_unlike_sites_e": {"Nb1": 0.44, "Nb2": 0.33, "Nb3": 0.42, "Nb4": 0.36, "Nb5": 0.38}, "mean_basin_volumes_Å3": {"Nb": 17.0, "Rh": 21.3, "Sn": 22.2}}, "structure": {"cell": {"a": 5.24, "b": 5.259, "c": 10.581}, "sites": [["Nb", "2m", 0, 0.2565, 0], ["Nb", "2n", 0, 0.2425, 0.5], ["Nb", "2s", 0.5, 0, 0.116], ["Nb", "2s", 0.5, 0, 0.3699], ["Nb", "4x", 0.2533, 0.5, 0.2434], ["Rh", "1f", 0.5, 0.5, 0], ["Sn", "1h", 0.5, 0.5, 0.5], ["Sn", "2q", 0, 0, 0.2505]], "relaxed_in": "r²SCAN", "starting_structure": "a calculated one from the Alexandria database"}, "ground_state": {"method": "r²SCAN", "program": "our DFT code", "energy_above_hull_meV_per_atom": 12, "magnetic_order": "none"}, "run_times": {"this_property": ["Our DFT code, r²SCAN single point with Bader charges (16 atoms, 294 k-points): 24 s on 16 vCPUs (AMD EPYC)."]}}